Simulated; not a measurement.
{"formula": "CsZnAlAs2", "space_group": "Cmme", "property": "electric field gradients and quadrupole couplings", "method": {"name": "r²SCAN+rVV10", "program": "dft", "known_error": "In our tests on 74 crystals, 83 quadrupole couplings of various elements lay typically 10% from the measured ones, and within 25% four times in five, though small ones can be far off."}, "notes": ["The gradients are for atoms at rest. Vzz is the tensor's principal value of largest size. A coupling is the size of eQVzz/h, for the isotope's tabulated quadrupole moment Q (Stone, IAEA, INDC(NDS)-0833, 2021).", "The remaining notes are on the crystal's structure and ground state.", "The gap in r²SCAN+rVV10 is typically 20 to 30% too narrow, by our tests."], "values": {"sites": {"Cs": {"Vzz_1e21_V_per_m2": -1.62, "asymmetry": 0.29, "isotope": "133Cs", "quadrupole_coupling_size_MHz": 0.135, "highest_NQR_line_MHz": 0.029}, "Zn": {"Vzz_1e21_V_per_m2": -18.2, "asymmetry": 0.04, "isotope": "67Zn", "quadrupole_coupling_size_MHz": 53.8, "highest_NQR_line_MHz": 16.1}, "Al": {"Vzz_1e21_V_per_m2": 0.67, "asymmetry": 0.37, "isotope": "27Al", "quadrupole_coupling_size_MHz": 2.38, "highest_NQR_line_MHz": 0.696}, "As": {"Vzz_1e21_V_per_m2": 5.19, "asymmetry": 0.22, "Vzz_axis": "at 18° to its shortest bond (to Zn)", "isotope": "75As", "quadrupole_coupling_size_MHz": 39.0, "highest_NQR_line_MHz": 19.7}}}, "structure": {"cell": {"a": 6.164, "b": 14.785, "c": 6.17}, "sites": [["Cs", "4g", 0, 0.25, 0.2342], ["Zn", "4c", 0, 0, 0], ["Al", "4b", 0.25, 0, 0.5], ["As", "8m", 0, 0.1002, 0.7121]], "relaxed_in": "r²SCAN+rVV10", "starting_structure": "a calculated one from the Alexandria database"}, "ground_state": {"method": "r²SCAN+rVV10", "program": "dft", "energy_above_hull_meV_per_atom": 70, "magnetic_order": "none"}, "notes_on_the_results": {"notes": ["By Löwdin's projections, As's p orbital along the axis of Vzz holds 1.35 electrons, and the two across it 1.35 each on average. These counts move charge from anions to cations, so they compare only between sites with like neighbours, and to about 0.03 electron. In our tests an imbalance of under 0.2 electron followed the gradient poorly.", "The remaining notes are on the crystal's structure and ground state.", "The crystal lies 70 meV per atom above another structure of this formula, one from our own calculations in space group I-4m2."]}, "run_times": {"this_property": ["r²SCAN+rVV10 single point with electric field gradients (10 atoms, 144 k-points): 24 s on 4 vCPUs (Intel Xeon).", "r²SCAN+rVV10 single point (10 atoms, 144 k-points): 32 s on 4 vCPUs (Intel Xeon).", "Together these used 3.7 vCPU-minutes."]}}